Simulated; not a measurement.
{"formula": "CsAuPSeS2", "space_group": "C2/m", "property": "Bader charges", "method": {"name": "r²SCAN+rVV10, with Bader's analysis of the density", "program": "our DFT code", "known_error": "In our tests on over 100 crystals, our DFT code's and VASP's mean charges of an element differed by 0.01 e in the median, and by about 0.3 e at most, in perchlorates, where our DFT code's match a calculation with all the electrons."}, "notes": ["A Bader charge is not an oxidation state: in a salt it's usually smaller, and in an alloy it also counts how the atoms share the space.", "Our own script averages the atoms' charges, and gives any maximum of the density on a bond between two like atoms of a non-metal or metalloid to those atoms.", "The values leave out spin–orbit coupling.", "The remaining notes are on the crystal's structure and ground state.", "The gap in r²SCAN+rVV10 is typically 20 to 30% too narrow, by our tests."], "structure": {"cell": {"a": 12.534, "b": 7.245, "c": 7.954, "beta": 112.33}, "sites": [["Cs", "4i", 0.2057, 0, 0.7169], ["Au", "4g", 0, 0.2635, 0], ["P", "4i", 0.4681, 0, 0.346], ["Se", "4i", 0.284, 0, 0.2232], ["S", "8j", 0.0485, 0.262, 0.3088]], "relaxed_in": "r²SCAN+rVV10", "starting_structure": "a calculated one from the Open Quantum Materials Database"}, "values": {"mean_charges_e": {"Cs": 0.82, "Au": 0.1, "P": 0.85, "Se": -0.51, "S": -0.63}, "mean_basin_volumes_Å3": {"Cs": 35.6, "Au": 29.4, "P": 12.7, "Se": 36.4, "S": 26.5}}, "ground_state": {"method": "r²SCAN+rVV10", "program": "our DFT code", "energy_above_hull_meV_per_atom": 2, "magnetic_order": "none"}, "run_times": {"this_property": ["Our DFT code, r²SCAN+rVV10 single point with Bader charges (12 atoms, 5×5×5 k-mesh): 30 s on 16 vCPUs (Intel Xeon)."]}}